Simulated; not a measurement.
{"formula": "Bi6Cu3S10I", "space_group": "Pnma", "property": "relaxed structure and ground state", "method": {"name": "LDA", "program": "dft", "in_general": "The crystal is relaxed with density functional theory in a plane-wave PAW code, using LDA, the local density approximation, with spin. DFT starts from a learned potential's guess (PET-MAD or PET-OMat) where that lies near the starting structure, and from the starting structure too where the guess goes far. A few collinear magnetic orders are tried wherever a moment survives, and the relaxation keeps the starting symmetry unless such an order lowers it. All this is at 0 K, for perfectly ordered crystals, without zero-point energy, spin–orbit coupling, a Hubbard U or long-range dispersion forces.", "caveats": ["Spin–orbit coupling, which is left out, may narrow or close this gap. In our tests on 266 insulators with bismuth, pooled over methods from PBE and r²SCAN to hybrids and G₀W₀, it took 0.45 eV off the gap in the median, and up to 1.7.", "Its PAW files were made for PBE, and in tests two programs' LDA formation energies typically differed by 0.01 eV per atom, and by 0.02 in oxides."]}, "values": {"volume_Å3_per_atom": 22.47, "density_g_per_cm3": 6.99, "formation_energy_eV_per_atom": -0.364, "band_gap_eV": 0.52, "least_direct_gap_eV": 0.55, "magnetic_order": "none"}, "structure": {"cell": {"a": 17.076, "b": 3.926, "c": 26.811}, "sites": [["Bi", "4c", 0.0083, 0.25, 0.1471], ["Bi", "4c", 0.1344, 0.25, 0.74], ["Bi", "4c", 0.2459, 0.25, 0.3472], ["Bi", "4c", 0.3359, 0.25, 0.0737], ["Bi", "4c", 0.3983, 0.25, 0.5056], ["Bi", "4c", 0.453, 0.25, 0.9362], ["Cu", "4c", 0.0568, 0.25, 0.3126], ["Cu", "4c", 0.3183, 0.25, 0.6138], ["Cu", "4c", 0.3387, 0.25, 0.7508], ["S", "4c", 0.0301, 0.25, 0.9451], ["S", "4c", 0.0847, 0.25, 0.5122], ["S", "4c", 0.1371, 0.25, 0.0778], ["S", "4c", 0.1412, 0.25, 0.8385], ["S", "4c", 0.1949, 0.25, 0.6368], ["S", "4c", 0.2382, 0.25, 0.2497], ["S", "4c", 0.3776, 0.25, 0.8315], ["S", "4c", 0.4003, 0.25, 0.679], ["S", "4c", 0.4743, 0.25, 0.2512], ["S", "4c", 0.4772, 0.25, 0.117], ["I", "4c", 0.2508, 0.25, 0.9542]], "relaxed_in": "LDA", "starting_structure": "a measured one from the Crystallography Open Database", "before_relaxation": {"space_group": "Pnma", "cell": {"a": 17.476, "b": 4.008, "c": 27.391}, "sites": [["Bi", "4c", 0.0088, 0.25, 0.1457], ["Bi", "4c", 0.136, 0.25, 0.7421], ["Bi", "4c", 0.2433, 0.25, 0.345], ["Bi", "4c", 0.336, 0.25, 0.0738], ["Bi", "4c", 0.3998, 0.25, 0.5067], ["Bi", "4c", 0.4566, 0.25, 0.9375], ["Cu", "4c", 0.0509, 0.25, 0.3115], ["Cu", "4c", 0.3174, 0.25, 0.6191], ["Cu", "4c", 0.3503, 0.25, 0.7523], ["S", "4c", 0.0297, 0.25, 0.9464], ["S", "4c", 0.0836, 0.25, 0.5116], ["S", "4c", 0.1372, 0.25, 0.0764], ["S", "4c", 0.1425, 0.25, 0.8371], ["S", "4c", 0.1929, 0.25, 0.635], ["S", "4c", 0.24, 0.25, 0.2498], ["S", "4c", 0.3757, 0.25, 0.834], ["S", "4c", 0.4068, 0.25, 0.679], ["S", "4c", 0.4705, 0.25, 0.2522], ["S", "4c", 0.4746, 0.25, 0.1147], ["I", "4c", 0.2506, 0.25, 0.9546]]}}, "measured": ["Measured at an unlisted temperature: a = 17.476 Å, b = 4.008 Å and c = 27.391 Å (Liang et al., Journal of Solid State Chemistry, 2015; COD 1561613). The relaxed volume is 6.3% smaller. In the measured cell, the relaxed fractional coordinates put every atom within 0.21 Å of its measured place."], "notes_on_the_results": {"notes": ["Relaxed Bi₆Cu₃S₁₀I: space group Pnma, 80 atoms in the primitive cell, 22.47 Å³ per atom, 6.99 g/cm³", "Neighbours: Bi1 has 8 S (4 at 2.65 to 2.88 and 4 at 3.23 to 3.24 Å). Bi2 has 6 S at 2.64 to 2.95 Å [BiS₆ octahedron, uneven bonds, angles 80 to 110°]. Bi3 and Bi5 have 5 S at 2.61 to 2.91 Å, 1 Cu at 3.21 to 3.36 Å and 2 I at 3.48 to 3.50 Å. Bi4 has 6 S (5 at 2.65 to 2.90 and 1 at 3.40 Å), 2 Cu at 3.46 Å and 1 I at 3.52 Å. Bi6 has 6 S at 2.64 to 3.09 Å and 1 I at 3.49 Å. Cu1 and Cu3 have 4 S at 2.19 to 2.36 Å [CuS₄, with angles of 96 to 134°]. Cu2 has 4 S (1 at 2.20, 1 at 2.24 and 2 at 2.32 Å) and 1 Bi at 3.21 Å [CuS₄, with angles of 97, 112 and 116°]. S1 and S4 have 5 Bi (3 at 2.61 to 2.82 and 2 at 3.23 to 3.24 Å). S2 has 5 Bi (1 at 2.64 and 4 at 2.90 Å). S3 has 2 Cu at 2.32 Å (116° apart) and 4 Bi (2 at 2.82, 1 at 2.88 and 1 at 3.40 Å). S5, S9 and S10 have 1 Cu at 2.20 to 2.33 Å and 3 Bi at 2.65 to 2.95 Å. S6 has 2 Cu at 2.36 Å (112° apart) and 3 Bi (1 at 2.62 and 2 at 2.94 Å). S7 has 3 Cu (1 at 2.26 and 2 at 2.32 Å) and 3 Bi (2 at 2.91 and 1 at 3.09 Å). S8 has 2 Cu at 2.19 and 2.24 Å (113° apart) and 2 Bi at 2.65 Å. I has 6 Bi at 3.48 to 3.52 Å. The shortest Cu–Cu distance is 3.13 Å and Bi–Bi 3.93 Å.", "Formation energy: −0.364 eV per atom, from rhombohedral Bi (space group R-3m), fcc Cu (space group Fm-3m), orthorhombic S₈ (space group Fddd) and solid I₂ (space group Cmce).", "Magnetism: no moments survive from a start with parallel spins.", "Band gap (LDA): 0.52 eV, indirect, from a point near k = (0.33, 0, 0) to Γ. At their nearest, the two edges' k-points lie 0.12 Å⁻¹ apart. The least direct gap is 0.55 eV, at Γ. Spin–orbit coupling, which is left out, may narrow or close this gap. In our tests on 266 insulators with bismuth, pooled over methods from PBE and r²SCAN to hybrids and G₀W₀, it took 0.45 eV off the gap in the median, and up to 1.7. Here k is in the reciprocal axes of the conventional cell."]}, "run_times": {"this_calculation": ["The learned potential PET-MAD, first guess at the structure, which DFT may not use (80 atoms): 14 s on 4 vCPUs (AMD EPYC).", "LDA single point, 2 runs (80 atoms): 69 s (8 k-points, spin-polarised) and 1.9 min (48 k-points) on 16 vCPUs (Intel Xeon).", "LDA relaxation, 2 runs (80 atoms): 85 s (28 k-points, 5 steps) and 2.1 min (12 k-points, 9 steps) on 16 vCPUs.", "LDA single point with band energies, 2 runs (80 atoms, 14 k-points): 68 s (bands at 12 k-points) and 86 s (bands at 39 k-points) on 16 vCPUs (AMD EPYC).", "Together these used 2.4 vCPU-hours."]}}